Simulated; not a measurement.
{"formula": "SiP2O7", "space_group": "P2_1/c", "property": "electric field gradients and quadrupole couplings", "method": {"name": "r²SCAN", "program": "dft", "known_error": "In our tests on 74 crystals, 83 quadrupole couplings of various elements lay typically 10% from the measured ones, and within 25% four times in five, though small ones can be far off."}, "notes": ["The gradients are for atoms at rest. Vzz is the tensor's principal value of largest size. A coupling is the size of eQVzz/h, for the isotope's tabulated quadrupole moment Q (Stone, IAEA, INDC(NDS)-0833, 2021). A site's number counts its element's sites in the structure's order.", "The remaining notes are on the crystal's structure and ground state.", "The gap in r²SCAN is typically 20 to 30% too narrow, by our tests."], "structure": {"cell": {"a": 4.729, "b": 12.032, "c": 9.079, "beta": 122.56}, "sites": [["Si", "4e", 0.068, 0.1494, 0.3467], ["P", "4e", 0.3308, 0.6974, 0.5525], ["P", "4e", 0.505, 0.5182, 0.804], ["O", "4e", 0.046, 0.7372, 0.5696], ["O", "4e", 0.1802, 0.0361, 0.262], ["O", "4e", 0.2187, 0.5646, 0.1421], ["O", "4e", 0.2436, 0.6874, 0.3672], ["O", "4e", 0.3515, 0.2363, 0.3358], ["O", "4e", 0.3877, 0.1108, 0.5631], ["O", "4e", 0.417, 0.5731, 0.6256]], "relaxed_in": "r²SCAN", "starting_structure": "a measured one from the Crystallography Open Database"}, "values": {"sites": {"Si": {"Vzz_1e21_V_per_m2": -0.46, "asymmetry": 0.77}, "P1": {"Vzz_1e21_V_per_m2": 3.85, "asymmetry": 0.17}, "P2": {"Vzz_1e21_V_per_m2": 3.44, "asymmetry": 0.51}, "O1": {"Vzz_1e21_V_per_m2": 12.4, "asymmetry": 0.19, "Vzz_axis": "at 14° to its shortest bond (to P)", "isotope": "17O", "quadrupole_coupling_size_MHz": 7.65, "highest_NQR_line_MHz": 2.28}, "O2": {"Vzz_1e21_V_per_m2": 11.8, "asymmetry": 0.28, "Vzz_axis": "at 15° to its shortest bond (to P)", "isotope": "17O", "quadrupole_coupling_size_MHz": 7.32, "highest_NQR_line_MHz": 2.16}, "O3": {"Vzz_1e21_V_per_m2": 13.1, "asymmetry": 0.2, "Vzz_axis": "towards a neighbouring P", "isotope": "17O", "quadrupole_coupling_size_MHz": 8.13, "highest_NQR_line_MHz": 2.42}, "O4": {"Vzz_1e21_V_per_m2": 12.6, "asymmetry": 0.15, "Vzz_axis": "towards a neighbouring P", "isotope": "17O", "quadrupole_coupling_size_MHz": 7.8, "highest_NQR_line_MHz": 2.33}, "O5": {"Vzz_1e21_V_per_m2": 12.5, "asymmetry": 0.24, "Vzz_axis": "at 13° to its shortest bond (to P)", "isotope": "17O", "quadrupole_coupling_size_MHz": 7.75, "highest_NQR_line_MHz": 2.3}, "O6": {"Vzz_1e21_V_per_m2": 12.3, "asymmetry": 0.16, "Vzz_axis": "at 13° to its shortest bond (to P)", "isotope": "17O", "quadrupole_coupling_size_MHz": 7.62, "highest_NQR_line_MHz": 2.27}, "O7": {"Vzz_1e21_V_per_m2": 13.9, "asymmetry": 0.4, "Vzz_axis": "at 24° to its shortest bond (to P)", "isotope": "17O", "quadrupole_coupling_size_MHz": 8.62, "highest_NQR_line_MHz": 2.51}}}, "ground_state": {"method": "r²SCAN", "program": "dft", "energy_above_hull_meV_per_atom": 0, "magnetic_order": "none"}, "notes_on_the_results": {"notes": ["By Löwdin's projections, O3's p orbital along the axis of Vzz holds 1.52 electrons, and the two across it 1.82 each on average; O4's p orbital along the axis of Vzz holds 1.51 electrons, and the two across it 1.81 each on average; O7's p orbital along the axis of Vzz holds 1.47 electrons, and the two across it 1.81 each on average. These counts move charge from anions to cations, so they compare only between sites with like neighbours, and to about 0.03 electron. In our tests such counts followed large changes of a gradient, but not always those of about 10%."]}, "run_times": {"this_property": ["r²SCAN single point with electric field gradients (40 atoms, 105 k-points): 11 s on 16 vCPUs (AMD EPYC).", "r²SCAN single point (40 atoms, 105 k-points): 19 s on 16 vCPUs (AMD EPYC).", "Together these used 8.0 vCPU-minutes."]}}